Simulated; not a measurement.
{"formula": "CaMnOSe", "space_group": "Pnma", "property": "Bader charges", "method": {"name": "r²SCAN, with Bader's analysis of the density", "program": "our DFT code", "known_error": "In our tests on over 100 crystals, our DFT code's and VASP's mean charges of an element differed by 0.01 e in the median, and by about 0.3 e at most, in perchlorates, where our DFT code's match a calculation with all the electrons."}, "notes": ["A Bader charge is not an oxidation state: in a salt it's usually smaller, and in an alloy it also counts how the atoms share the space.", "Our own script averages the atoms' charges, and gives any maximum of the density on a bond between two like atoms of a non-metal or metalloid to those atoms.", "The remaining notes are on the crystal's structure and ground state.", "r²SCAN can choose the wrong magnetic order, or give one to a crystal that really has none."], "caution": "The crystal's structure or ground state is in some doubt; see the notes after the results.", "structure": {"cell": {"a": 5.948, "b": 3.881, "c": 13.531}, "sites": [["Ca", "4c", 0.2455, 0.25, 0.0872], ["Mn", "4c", 0.1339, 0.25, 0.7996], ["O", "4c", 0.3047, 0.25, 0.6763], ["Se", "4c", 0.2407, 0.25, 0.4121]], "relaxed_in": "r²SCAN", "starting_structure": "a calculated one from the Open Quantum Materials Database"}, "values": {"mean_charges_e": {"Ca": 1.54, "Mn": 1.25, "O": -1.43, "Se": -1.36}, "mean_basin_volumes_Å3": {"Ca": 13.3, "Mn": 13.6, "O": 16.1, "Se": 35.0}}, "ground_state": {"method": "r²SCAN", "program": "our DFT code", "energy_above_hull_meV_per_atom": 0, "magnetic_order": "antiferromagnetic"}, "notes_on_the_results": {"notes": ["The remaining notes are on the crystal's structure and ground state.", "Without a U, the gap in r²SCAN of a compound with moments on an open d shell can be several times too narrow."]}, "run_times": {"this_property": ["Our DFT code, r²SCAN single point with Bader charges (32 atoms, 64 k-points, spin-polarised): 55 s on 16 vCPUs (AMD EPYC)."]}}